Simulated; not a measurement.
{"series": "A molecule breaks one of a surface atom's bonds (the etchant: HF; the proton's relay: a group of the surface; the surface: amorphous Si₂N₂O with 1.7 NH₂, 3.4 OH and 3.4 NH per nm²; the site: 2; the atom's end groups at first: F; the kind of bond: one to the solid; the earlier steps' gas: HF)", "what_changes": "the number of earlier steps on that atom, and where an atom has unlike bonds the one that breaks", "about": "These values are gathered from the members' own records, and the series may have further members that aren't given here. A pair of members is compared in the methods that have both. The methods disagree on it if two put it in opposite orders, each by more than any stated margin, and it's otherwise too close to tell if one is within that margin. Signs are counted likewise. A percentage is null where the mean size is within the margin. Agreement between methods doesn't show that they're right.", "quantities": [{"quantity": "the adsorption energy, in eV", "methods_and_checks": ["Plane-wave PAW DFT on slabs in VASP 6.6.1, with no zero-point terms. A learned potential proposed the structures, r²SCAN+rVV10 converged them, and any other method is a single point on those. Where 17 saddles from the same search were set against experiments, mostly for small molecules on silicon and metals, r²SCAN+rVV10's energy from the gas was off by 0.38 eV on average (70% of their mean size), and too low in 16. Against seven measured activation energies of eliminations from silanes, halodisilanes and germanes in the gas, r²SCAN+rVV10 with zero-point terms was off by 0.18 eV on average (8%), and missed our mark on the changes between like reactions (0.28 eV off, or about 100% of their mean size). On those molecules ωB97M-V (7%) and CCSD(T) (5%) met our marks. The highest step of one atom's removal didn't predict the measured activation energies of eight whole etches of Si and SiO₂, and missed our mark. Three of those, all by halogens or their atoms, had a stage for which no path to a stable product was found, and the other five were off by 0.8 eV on average (about 80%). These checks, and any counts of repeated searches, are from calculations in our DFT code, another code. The quickest 26 of 28 steps that were searched afresh in both codes had the same sort of outcome, though in one a search found only a part of the path. Their r²SCAN+rVV10 barriers and other energies differed by a mean 0.018 eV (under 2%), and by at most 0.05 eV but for two reaction energies (0.13 and 0.28 eV), whose searches probably found different products. The other 2 weren't compared. RPBE has no dispersion term, so can put a state that dispersion binds, as it does a large adsorbed molecule, far too high. The methods' agreement is therefore also counted without it."], "members": [{"member": "0, (*N)(*O)₂SiF, bond to *N (a back bond)", "note": "Its own record lists a doubt.", "r²SCAN+rVV10": -0.83, "HSE06-D3(BJ)": -0.76, "rev-vdW-DF2": -0.79, "RPBE": -0.48}, {"member": "0, (*N)(*O)₂SiF, bond to *O (a back bond)", "note": "Its own record lists a doubt.", "r²SCAN+rVV10": -0.83, "HSE06-D3(BJ)": -0.76, "rev-vdW-DF2": -0.79, "RPBE": -0.48}], "agreement": {"margin": 0.03, "all methods but RPBE": {"on_each_member's_sign": {"agree": 2, "disagree": 0}, "on_each_pair's_order": {"agree": 0, "disagree": 0, "too_close_to_tell": 1}}, "all methods": {"on_each_member's_sign": {"agree": 2, "disagree": 0}, "on_each_pair's_order": {"agree": 0, "disagree": 0, "too_close_to_tell": 1}}, "HSE06-D3(BJ) against r²SCAN+rVV10": {"on_each_member's_sign": {"agree": 2, "disagree": 0}, "on_each_pair's_order": {"agree": 0, "disagree": 0, "too_close_to_tell": 1}, "mean_difference": 0.07, "mean_absolute_difference_as_percent_of_the_mean_size": 8.4, "mean_absolute_difference_in_changes_between_members_as_percent_of_their_mean_size": null}, "rev-vdW-DF2 against r²SCAN+rVV10": {"on_each_member's_sign": {"agree": 2, "disagree": 0}, "on_each_pair's_order": {"agree": 0, "disagree": 0, "too_close_to_tell": 1}, "mean_difference": 0.04, "mean_absolute_difference_as_percent_of_the_mean_size": 4.8, "mean_absolute_difference_in_changes_between_members_as_percent_of_their_mean_size": null}, "RPBE against r²SCAN+rVV10": {"on_each_member's_sign": {"agree": 2, "disagree": 0}, "on_each_pair's_order": {"agree": 0, "disagree": 0, "too_close_to_tell": 1}, "mean_difference": 0.35, "mean_absolute_difference_as_percent_of_the_mean_size": 42.2, "mean_absolute_difference_in_changes_between_members_as_percent_of_their_mean_size": null}}}]}